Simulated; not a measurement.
{"formula": "Mn3Au11", "space_group": "C2/m", "property": "Bader charges", "method": {"name": "r²SCAN, with Bader's analysis of the density", "program": "our DFT code", "known_error": "In our tests on over 100 crystals, our DFT code's and VASP's mean charges of an element differed by 0.01 e in the median, and by about 0.3 e at most, in perchlorates, where our DFT code's match a calculation with all the electrons."}, "notes": ["Sites are numbered by element in the order of the structure's list, and are given only where an element's atoms differ by 0.05 e or more.", "A Bader charge is not an oxidation state: in a salt it's usually smaller, and in an alloy it also counts how the atoms share the space.", "Our own script averages the atoms' charges, and gives any maximum of the density on a bond between two like atoms of a non-metal or metalloid to those atoms.", "Electrons between the atoms, as in an electride, count as an atom's unless the density has a maximum there.", "The values leave out spin–orbit coupling.", "The remaining notes are on the crystal's structure and ground state.", "r²SCAN can give a metal moments that are too large, or that the real one lacks, and can choose the wrong order."], "structure": {"cell": {"a": 9.195, "b": 4.023, "c": 13.017, "beta": 98.16}, "sites": [["Mn", "2a", 0, 0, 0], ["Mn", "4i", 0.4276, 0, 0.6449], ["Au", "2c", 0, 0, 0.5], ["Au", "4i", 0.1411, 0, 0.2154], ["Au", "4i", 0.1402, 0, 0.7109], ["Au", "4i", 0.2845, 0, 0.4288], ["Au", "4i", 0.2871, 0, 0.9307], ["Au", "4i", 0.4316, 0, 0.1421]], "relaxed_in": "r²SCAN", "starting_structure": "a calculated one from the Materials Cloud three-dimensional crystals database, as copied in the data set Massive Atomic Diversity"}, "values": {"mean_charges_e": {"Mn": 1.08, "Au": -0.3}, "charges_of_unlike_sites_e": {"Au1": -0.34, "Au2": -0.28, "Au3": -0.28, "Au4": -0.34, "Au5": -0.27, "Au6": -0.27}, "mean_basin_volumes_Å3": {"Mn": 11.1, "Au": 18.6}}, "ground_state": {"method": "r²SCAN", "program": "our DFT code", "energy_above_hull_meV_per_atom": 3, "magnetic_order": "antiferromagnetic"}, "run_times": {"this_property": ["Our DFT code, r²SCAN single point with Bader charges (28 atoms, 192 k-points, spin-polarised): 1.9 min on 16 vCPUs (AMD EPYC)."]}}